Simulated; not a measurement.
{"formula": "ZrNi2", "space_group": "Fd-3m", "property": "Raman spectrum", "method": {"name": "harmonic modes at Γ, from force constants by perturbation theory in r²SCAN", "program": "The DFT code, with our own scripts for the modes and their symmetries", "known_error": "In our tests on 8 metals, half of 23 measured Raman lines were met within 2.1%, but three were 13 to 15% off."}, "notes": ["The lines' areas aren't calculated.", "The k-points can move a metal's low modes far: in our tests a denser mesh raised one by half in one metal, and made a large imaginary one real in another.", "The remaining notes are on the crystal's structure and ground state.", "A real form can lie above another if it is made at high pressure or temperature. DFT can also misrank two forms, as r²SCAN puts rutile above anatase, and hcp Co above bcc."], "caution": "Some of these results are doubtful; see the notes after them.", "values": {"lines_allowed_by_symmetry": 1, "strongest_line_cm-1": 162, "strongest_line_percent_of_area": null, "strongest_line_efficiency_1e-9_per_cm_per_sr": null, "total_efficiency_1e-9_per_cm_per_sr": null, "lines": [{"frequency_cm-1": 162, "symmetry": "T2g", "kinetic_energy_and_motion": "Zr 100%"}], "optical_modes_by_where_symmetry_allows_them": {"Raman": "T2g", "infrared": "2T1u", "neither Raman nor infrared": "A2u + Eu + T2u"}}, "structure": {"origin_choice": 2, "cell": {"a": 6.913}, "sites": [["Zr", "8a", 0.125, 0.125, 0.125], ["Ni", "16d", 0.5, 0.5, 0.5]], "relaxed_in": "r²SCAN", "starting_structure": "a calculated one from the Materials Project"}, "ground_state": {"method": "r²SCAN", "program": "dft", "energy_above_hull_meV_per_atom": 56, "magnetic_order": "none"}, "notes_on_the_results": {"notes": ["In r²SCAN the crystal has no gap, so any laser would be in resonance.", "Its harmonic spectrum, by frozen waves, has a mode of 46i cm⁻¹ at W, so the crystal may distort at 0 K, and all of this is for the undistorted structure.", "The remaining notes are on the crystal's structure and ground state.", "Another structure of this formula, one from Alexandria in space group Cmcm, lies 40 meV per atom below the crystal."]}, "run_times": {"this_property": ["r²SCAN DFPT Γ-point phonons with their ground state (6 atoms, 10×10×10 k-mesh): 1.9 min on 16 vCPUs (AMD EPYC)."]}}